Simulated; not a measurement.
{"formula": "CsMnNpS3", "space_group": "P2_1/m", "property": "Bader charges", "method": {"name": "r²SCAN+rVV10, with Bader's analysis of the density", "program": "our DFT code", "known_error": "In our tests on over 100 crystals, our DFT code's and VASP's mean charges of an element differed by 0.01 e in the median, and by about 0.3 e at most, in perchlorates, where our DFT code's match a calculation with all the electrons."}, "notes": ["A Bader charge is not an oxidation state: in a salt it's usually smaller, and in an alloy it also counts how the atoms share the space.", "Our own script averages the atoms' charges, and gives any maximum of the density on a bond between two like atoms of a non-metal or metalloid to those atoms.", "The values leave out spin–orbit coupling.", "The remaining notes are on the crystal's structure and ground state.", "A partly filled 5f shell has several states in r²SCAN, and a calculation can end in one that is up to 0.1 eV per atom above the lowest, with another gap and another ranking of the magnetic orders.", "The ground state's moments on neptunium are the spins alone, without the orbital moments that spin–orbit coupling brings. The real moments on neptunium, and their order, may be quite different, or they may vanish.", "r²SCAN puts the filled 5f levels of neptunium too high and the empty ones too low, so the real gap may be much wider than r²SCAN's.", "With spin–orbit coupling a gap in r²SCAN+rVV10 is usually too narrow, so it needn't be nearer the real one than the gap without.", "r²SCAN+rVV10 can choose the wrong magnetic order, or give one to a crystal that really has none."], "structure": {"cell": {"a": 9.371, "b": 4.113, "c": 9.735, "beta": 109.25}, "sites": [["Cs", "2e", 0.2073, 0.25, 0.2376], ["Mn", "2e", 0.0788, 0.25, 0.602], ["Np", "2e", 0.6692, 0.25, 0.1462], ["S", "2e", 0.126, 0.25, 0.8532], ["S", "2e", 0.53, 0.25, 0.8485], ["S", "2e", 0.8179, 0.25, 0.4605]], "relaxed_in": "r²SCAN+rVV10", "starting_structure": "a calculated one from the Alexandria database"}, "values": {"mean_charges_e": {"Cs": 0.82, "Mn": 1.08, "Np": 1.88, "S": -1.26}, "mean_basin_volumes_Å3": {"Cs": 37.3, "Mn": 13.1, "Np": 21.0, "S": 32.4}}, "ground_state": {"method": "r²SCAN+rVV10", "program": "our DFT code", "energy_above_hull_meV_per_atom": 28, "magnetic_order": "antiferromagnetic"}, "notes_on_the_results": {"notes": ["The basins leave out 5% of the cell, where the density is under 0.001 electrons per bohr³."]}, "run_times": {"this_property": ["Our DFT code, r²SCAN+rVV10 single point with Bader charges (12 atoms, 120 k-points, spin-polarised): 1.8 min on 16 vCPUs (Intel Xeon)."]}}